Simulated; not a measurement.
{"formula": "Ti2CrPd9", "space_group": "P4/mmm", "property": "plasma frequency and Fermi velocity", "method": {"name": "r²SCAN", "program": "The DFT code and BoltzTraP2 26.3.1", "known_error": "In our tests on 28 metals, its plasma frequencies missed the measured ones by 13% in the median and were mostly too high, most of all in the magnets Fe and FeSn, at 1.7 and 2.6 times the measured."}, "notes": ["BoltzTraP2 interpolated the bands from 2669 irreducible k-points. The sums over the Fermi surface are at 300 K, without spin–orbit coupling. The plasma frequency is Drude's, unscreened. All electrons are taken to have one mean free path λ, which isn't calculated. Correlations that make electrons heavier are left out.", "These are the figures of the magnetic order that is given, and can change much with that order.", "The remaining notes are on the crystal's structure and ground state.", "r²SCAN can give a metal moments that are too large, or that the real one lacks, and can choose the wrong order."], "caution": "The crystal's structure or ground state is in some doubt; see the notes after the results.", "structure": {"cell": {"a": 3.897, "c": 11.7}, "sites": [["Ti", "2g", 0, 0, 0.3299], ["Cr", "1a", 0, 0, 0], ["Pd", "1c", 0.5, 0.5, 0], ["Pd", "2e", 0, 0.5, 0.5], ["Pd", "2h", 0.5, 0.5, 0.3357], ["Pd", "4i", 0, 0.5, 0.1714]], "relaxed_in": "r²SCAN", "starting_structure": "a calculated one from the Alexandria database"}, "values": {"plasma_frequency_eV": 2.77, "rms_fermi_velocity_1e5_m_per_s": 2.54, "resistivity_times_mean_free_path_1e-16_ohm_m2": 19.3, "lowest_plasma_frequency_eV": 1.95, "highest_plasma_frequency_eV": 3.11, "resistivity_times_mean_free_path_along_best_axis_1e-16_ohm_m2": 15.4, "resistivity_times_mean_free_path_along_worst_axis_1e-16_ohm_m2": 39.9}, "ground_state": {"method": "r²SCAN", "program": "dft", "energy_above_hull_meV_per_atom": 0, "magnetic_order": "antiferromagnetic", "kind_of_order_is_decided_in_this_method": false}, "notes_on_the_results": {"notes": ["The plasma frequency is 3.11 eV in the ab plane and 1.95 along c, with a root mean square of 2.77. On their own k-mesh, these sums have 0.68 states per eV and atom at the Fermi level.", "The resistivity times λ is 15.4 × 10⁻¹⁶ Ω m² in the ab plane and 39.9 along c, with a harmonic mean of 19.3.", "The remaining notes are on the crystal's structure and ground state.", "The magnetic order is undecided, since the lowest states are too close to rank with confidence.", "A non-collinear magnetic order, of which none was calculated, is likely to be lower."]}, "run_times": {"this_property": ["r²SCAN single point with band energies, 33 runs (24 atoms, 243 k-points, spin-polarised): from 29 s (bands at 30 k-points) to 3.1 min (bands at 205 k-points) on 16 vCPUs, summing to 45 min.", "BoltzTraP2, band interpolation and Boltzmann transport, 6 runs (24 atoms, 32 bands): from 4 s (30 irreducible k-points) to 61 s (2,669 irreducible k-points) on 4 vCPUs (Intel Xeon), summing to 96 s.", "Together these used 12 vCPU-hours."]}}